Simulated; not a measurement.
{"property": "migration barrier, by several methods", "host": "ZrSiO4", "host_structure": "zircon-type", "defect": "interstitial Ti", "charge": 4, "unpaired_electrons": 0, "definition": "The highest point of the lowest path that was found on which the guest can travel without end in at least one direction, counted from the defect's lowest form (a form is a relaxed local minimum), at a fixed charge and spin. As for diffusion in equilibrium, the path needn't pass through that form, though a guest that starts there has to get out of it first. The guest may take a host atom's site while that atom stays beside it (within 3.3 Å for the lowest form, unless the path has a lower one, and about 4.7 Å on the way, or 0.3 Å more in the larger cell). It leaves out the energy to form the defect, and any trapping at others. That path is r²SCAN's, for travel along [0 0 1]. A rough first look in r²SCAN tried the charges +4, +3 and +2. This one was taken as the lowest of those over part of the gap. It needn't be the stable one at a given Fermi level.", "in_every_method": "The structures are r²SCAN's, in fixed supercells on the host's r²SCAN lattice, and the other methods' values are at those. A method shares the doubts of those that it builds on. There is no zero-point, thermal or spin–orbit term, and the two functionals have no added dispersion term. The values are for supercells with no spin polarisation, and a state with opposite moments on two parts of the defect can be lower. A charged cell has a uniform background, and no correction, which would nearly cancel in a barrier.", "check_against_measurements": "The only measured barriers of interstitials in oxides were of H, Li and He in TiO₂, SnO₂ and In₂O₃. The methods agreed far better with each other than with those. The search can miss a lower form or path, which no later method would mend, and a measured barrier can include trapping or be along a harder direction.", "methods": [{"method": "r²SCAN", "program": "dft", "how": "Plane-wave PAW DFT, on the host's r²SCAN lattice, with the supercell fixed and all atoms free. Forms were relaxed from many starts and joined by climbing-image elastic bands, in r²SCAN at 420 eV, in 96 sites with one mean-value k-point. The search then went on from its low forms and hops in 324 sites with the Γ point. In all it took 144 relaxations and 110 bands in r²SCAN. r²SCAN's barrier is from single points on the deciding structures, at 520 eV with one mean-value k-point. Those runs were made earlier, and aren't among the times below.", "known_error": "It missed 5 measured barriers in oxides by 0.42 eV on average (at worst 1.16 too low).", "doubts": ["Some of these results are doubtful; see the notes after them."], "barrier_eV": 0.59, "notes_on_the_results": {"doubts": ["In r²SCAN a form with the displaced host atom further from the guest, or the host further rearranged, lies up to 0.6 eV below the lowest compact form. It isn't the zero here, so the barrier may be too low by that much, or the defect may break up before it travels."]}}, {"method": "HSE06", "program": "dft", "how": "r²SCAN's value, plus the change from r²SCAN to HSE06 in self-consistent single points, in 96 sites at 520 eV with one mean-value k-point.", "known_error": "It missed 5 measured barriers in oxides by 0.44 eV on average (at worst 1.17 too low).", "barrier_eV": 0.66}, {"method": "RPA+ on r²SCAN's orbitals", "program": "dft", "how": "r²SCAN's value, plus the change from r²SCAN to exact exchange with random-phase correlation and a local short-range correction, evaluated once on r²SCAN's orbitals. That is for the whole cell of 96 sites at 500 eV, without the cores' correlation, at the one k-point (½, ½, 0).", "known_error": "It missed 5 measured barriers in oxides by 0.47 eV on average (at worst 1.16 too low). Another k-point moved its change by up to 0.24 eV in a test with a small gap, and by 0.03 or less in four others.", "barrier_eV": 0.65, "each_run_with_its_scf": ["19.6 minutes on 32 vCPUs, with 21 GiB", "21.9 minutes on 32 vCPUs, with 21 GiB"]}, {"method": "RPA+ on HSE06's orbitals", "program": "dft", "how": "HSE06's value, plus the change from HSE06 to exact exchange with random-phase correlation and a local short-range correction, evaluated once on HSE06's orbitals. That is for the whole cell of 96 sites at 500 eV, without the cores' correlation, at the one k-point (½, ½, 0).", "known_error": "It missed 5 measured barriers in oxides by 0.47 eV on average (at worst 1.16 too low). Other k-points moved its change by up to 0.05 eV in five hops in Si and Ge.", "barrier_eV": 0.67, "each_run_with_its_scf": ["24.4 minutes on 32 vCPUs, with 33 GiB", "25.6 minutes on 32 vCPUs, with 33 GiB"]}, {"method": "CCSD(T) embedded in RPA+", "program": "dft", "how": "The value in RPA+ on HSE06's orbitals, plus the change when coupled cluster with singles, doubles and perturbative triples replaces it for 56 electrons on and around 1 Ti and 6 O, in the same cell and at the same k-point. It keeps about 8 to 11 virtual natural orbitals for each occupied one, with an MP2 correction for more. The rest of the crystal stays in RPA+.", "known_error": "It missed 5 measured barriers in oxides by 0.46 eV on average (at worst 1.13 too low). A larger region or more virtual orbitals moved it by up to 0.03 eV in five simple closed-shell hops.", "barrier_eV": 0.69, "each_run_with_its_scf_and_rpa": ["57.8 minutes on 32 vCPUs, with 34 GiB", "55.4 minutes on 32 vCPUs, with 34 GiB"]}], "warnings_in_those_runs": {"correlation_precision": "With these settings, the correlated method runs partly below double precision."}, "structures": {"about": "r²SCAN's places in the smaller cell, in Å, of the atoms near the change, at the minimum and then at the saddle, where like atoms are paired by nearness. The saddle needn't lie beside the minimum, so the arrows needn't show a single hop, and an atom's periodic image may be nearer to the guest than the place that is shown. A star marks CCSD(T)'s region.", "unit_cell_ang": [[6.624, 0.0, 0.0], [0.0, 6.624, 0.0], [0.0, 0.0, 5.988]], "supercell_ang": [[-6.624, 6.624, 5.988], [6.624, -6.624, 5.988], [6.624, 6.624, -5.988]], "atoms": ["Ti* 0.00 0.00 0.00 → 0.16 0.03 0.75", "O* -0.32 1.84 0.29 → -0.34 1.74 0.27", "O* 1.53 -0.42 1.13 → 1.86 -0.46 1.22", "O* -0.32 -1.84 -0.29 → -0.25 -1.60 -0.13", "O* -1.33 -0.35 1.43 → -1.48 -0.38 1.62", "O* 1.53 0.42 -1.13 → 1.55 0.45 -0.99", "O* -1.33 0.35 -1.43 → -1.53 0.41 -1.72", "O 0.58 1.70 2.63 → 0.57 1.42 2.49", "Si -1.66 -1.84 0.75 → -1.68 -1.80 0.75", "Si -1.66 1.84 -0.76 → -1.65 1.73 -0.80", "Zr 1.98 1.90 0.86 → 2.10 1.98 0.75", "Zr 1.98 -1.90 -0.86 → 1.95 -1.79 -0.84", "Si 1.73 -1.67 2.25 → 1.85 -1.77 2.30", "Zr -1.58 1.77 2.30 → -1.67 1.83 2.33", "O 0.51 -1.68 3.30 → 0.53 -1.66 3.21", "O 0.58 -1.70 -2.63 → 0.58 -1.65 -2.62", "Si 1.73 1.67 -2.25 → 1.72 1.62 -2.20"]}, "run_times": ["r²SCAN single point, in the DFT code, 2 runs (97 atoms): 10 to 12 s each on 16 vCPUs (AMD EPYC).", "HSE06 single point, in the DFT code, 2 runs (97 atoms): 40 to 43 s each on 16 vCPUs (AMD EPYC).", "RPA+ single point on r²SCAN's orbitals, in the DFT code, 2 runs (97 atoms): 1,175 to 1,317 s each on 32 vCPUs (AMD EPYC).", "RPA+ single point on HSE06's orbitals, in the DFT code, 2 runs (97 atoms): 1,464 to 1,536 s each on 32 vCPUs (AMD EPYC).", "CCSD(T) within RPA+ single point on HSE06's orbitals, in the DFT code, 2 runs (97 atoms): 3,327 to 3,467 s each on 32 vCPUs (AMD EPYC)."]}